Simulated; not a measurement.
{"material": "amorphous SiO₂/largely crystalline HfO₂ with an oxide layer of Ce, at 3.6×10¹⁴ cations/cm²", "family": "thinner and thicker dipole layers between amorphous silica and largely crystalline hafnia", "design": {"dopant": "Ce", "codopant": null, "share": 50, "cations": 4}, "added_cations_1e14_per_cm2": {"Ce": 3.63}, "method": "Learned potentials made this structure. NEP89 quenched the two films, and PET-MAD relaxed them, and then, with every mass set to 25 u, melted the middle of the stack at 5000 K, held it at 3200 K for 4.5 ps, cooled it to 1400 K in 9 ps and then to 100 K, and relaxed it. r²SCAN at 500 eV (PAW, Γ point, dipole correction) then relaxed it for up to 12 steps, towards 0.12 eV/Å. Atoms tagged 0 stayed where the potentials put them, and those tagged 2 moved as one body. The undoped stacks' and crystalline oxides' values were calculated beforehand in the DFT code, with the same PAW files. A threshold shift is the vacuum step of a blank, which is the same stack with a layer of HfO₂, less this stack's. The blank's layer has as many cations as this one. What HSE06 adds to the blank is taken from a blank with eight. No cell was tested for whether bonds still join the silica to the hafnia.", "check_against_measurements": "At this dose the method failed its check. With La, Al and Y, mean shifts from the blank were 0.165 V off, where predicting no shift gives 0.166, though the three came out in the measured order. From the stack with no layer, which wasn't the check's zero, they were 0.05 V off. The measured values were interpolated or scaled from other doses, and the other elements and quantities are unchecked at this one. No measured shift was compared for Ce.", "limits": "There is no silicon channel, gate metal or fixed charge, and the layer was put at the interface by hand. The potentials have no explicit long-range electrostatics. PET-MAD's energies favour large dipoles more than r²SCAN's do, so it probably exaggerates differences between layers. The slab's free faces can set its gap. The melt's height is fixed by an assumed volume for each oxide, which the added thickness mostly repeats.", "note": "This is one small glass. Its step scatters from glass to glass by 0.6 to 1.2 V, depending on the layer, so only the mean of many is a prediction. A state's shares are as the DFT code divides it among the atoms, and another division would give other shares.", "zero_of_the_shifts": "The blank only adds HfO₂ to HfO₂, which should shift nothing, yet its vacuum step lies 0.21 ± 0.05 V from that of the stack with no layer, for an unknown cause. So the zero of these shifts is unsure by about that much, and those from the blank were mostly more negative than the measured ones.", "threshold_shift_of_all_cells_V": {"mean": -0.343, "standard_error": 0.061, "cells": 125, "mean_from_the_stack_with_no_layer": -0.133}, "r2SCAN": {"vacuum_step_hafnia_less_silica_eV": -0.969, "slab_gap_eV": 1.383, "highest_filled_state_shares": {"Si": 0.0, "O": 0.96, "Hf": 0.04, "Ce": 0.0}, "lowest_empty_state_shares": {"Si": 0.0, "O": 0.03, "Hf": 0.0, "Ce": 0.97}, "threshold_shift_V": 0.038, "largest_force_left_eV_per_angstrom": 0.346, "dopants": {"Ce": {"effective_coordination_number": 4.39, "oxygen_bond_angstrom": 2.202, "share_of_its_oxygens_on_Si": 0.32, "share_of_its_oxygens_on_Hf": 0.79}}, "Si_O_Si_bridges": 44, "oxygens_on_one_Si": 8, "O_O_bonds": 0}, "structure_from_the_learned_potentials": {"cell_angstrom": [10.5, 10.5, 28.0], "elements": "Si O Si O O Si Si O Si O O O O Si O Si O O O O Si O Si O O Si Si Si O O O O Si O O Si O O O Si O O O Si O Si O O O O O O O Si Si O O O O O O O Si Si Si O Si O O Si O O O Hf O O O Hf Hf O Hf O O O O O O O O O O Hf O O O Hf O O O Hf O O O O O Hf O O O Hf O Hf O Hf Hf O Hf O O O O O Hf Hf O Hf Hf O O O Hf O Hf Hf O O Hf O O O Hf O Hf Hf Ce O O Ce Ce O O O O O O Ce", "tags": "000011000110111111111010000111101010110101001101010011001110000000001100122111212212122122211111112122112221221221221211122211112212211221222111111111111111", "positions_angstrom": [[4.75, 7.036, 8.748], [2.42, 5.132, 6.002], [0.911, 1.338, 6.267], [9.968, 1.146, 5.498], [2.156, 0.693, 14.047], [7.404, 5.707, 9.414], [4.015, 5.354, 6.38], [6.361, 6.863, 8.958], [9.177, 10.267, 5.931], [10.148, 8.294, 9.78], [4.478, 0.406, 17.649], [8.077, 5.046, 8.101], [2.284, 3.177, 12.94], [4.288, 0.544, 11.015], [6.577, 4.611, 10.28], [2.722, 7.012, 13.709], [2.326, 4.847, 10.758], [5.55, 0.941, 11.942], [4.468, 0.907, 9.457], [2.19, 8.531, 9.723], [1.331, 4.593, 9.516], [4.184, 5.686, 7.989], [3.263, 8.21, 10.901], [8.884, 2.545, 8.213], [4.571, 6.675, 5.592], [6.017, 2.934, 6.355], [1.333, 4.062, 6.596], [7.265, 1.772, 11.51], [3.078, 5.5, 13.258], [6.642, 3.068, 12.423], [4.284, 9.43, 11.129], [9.097, 10.41, 7.571], [1.952, 1.623, 12.72], [2.568, 8.235, 5.611], [2.857, 1.086, 11.501], [8.727, 3.839, 7.24], [0.392, 1.605, 12.265], [6.987, 1.298, 9.924], [7.56, 3.459, 6.15], [9.114, 7.742, 10.9], [10.188, 4.301, 6.602], [0.317, 3.5, 10.205], [1.618, 2.688, 5.761], [0.97, 7.788, 8.964], [0.962, 6.136, 9.096], [10.113, 2.229, 10.952], [4.386, 8.223, 7.688], [5.458, 8.054, 13.314], [6.209, 0.022, 7.607], [9.958, 0.901, 10.008], [0.701, 8.116, 7.429], [10.209, 9.089, 5.411], [1.352, 7.2, 14.557], [3.006, 4.36, 12.121], [6.171, 10.5, 5.977], [0.667, 1.459, 7.867], [8.555, 6.317, 10.348], [4.454, 3.897, 11.643], [4.151, 7.036, 10.242], [5.818, 1.536, 5.516], [7.659, 10.104, 5.401], [1.819, 3.884, 8.117], [4.148, 8.184, 6.065], [5.887, 1.155, 8.716], [1.2, 8.951, 6.125], [4.926, 4.071, 5.962], [9.696, 1.158, 8.457], [5.078, 9.391, 5.476], [7.885, 8.716, 11.271], [5.98, 4.408, 11.76], [1.77, 10.483, 6.137], [5.759, 2.565, 7.926], [4.428, 8.068, 17.991], [4.318, 2.507, 22.175], [0.318, 9.51, 20.586], [3.756, 3.728, 18.482], [9.955, 0.443, 17.34], [5.852, 9.54, 18.398], [6.984, 7.756, 21.072], [7.747, 7.366, 14.496], [4.321, 6.005, 22.174], [3.175, 0.757, 22.596], [7.204, 9.556, 16.938], [5.617, 7.755, 22.544], [9.03, 3.208, 17.148], [0.32, 6.009, 20.586], [5.569, 9.509, 20.588], [1.659, 4.921, 16.447], [0.365, 4.256, 22.541], [8.094, 2.506, 20.783], [8.097, 6.007, 20.781], [0.618, 9.61, 18.398], [6.831, 7.764, 18.959], [9.13, 5.798, 16.49], [2.616, 7.867, 12.334], [3.529, 1.801, 18.739], [1.941, 9.707, 16.528], [0.284, 2.296, 15.222], [8.425, 4.257, 22.594], [5.97, 6.443, 14.547], [5.566, 2.508, 20.588], [3.177, 7.758, 22.596], [1.874, 0.704, 19.05], [1.754, 7.918, 18.745], [0.315, 2.506, 20.584], [9.57, 2.506, 22.171], [3.174, 4.257, 22.599], [6.72, 4.666, 18.736], [5.616, 4.256, 22.544], [9.573, 9.506, 22.174], [6.988, 0.687, 18.96], [9.569, 6.006, 22.171], [0.368, 0.758, 22.543], [7.459, 4.491, 16.906], [1.733, 4.257, 21.07], [2.847, 9.508, 20.784], [3.424, 0.656, 15.715], [5.569, 6.006, 20.587], [9.703, 8.653, 15.409], [6.641, 6.527, 16.726], [6.506, 4.484, 15.095], [8.427, 0.759, 22.599], [4.32, 9.507, 22.173], [6.983, 0.757, 21.073], [2.581, 2.056, 16.988], [8.354, 7.868, 16.809], [9.807, 6.929, 14.144], [9.618, 8.342, 18.182], [2.844, 2.508, 20.786], [2.847, 6.006, 20.784], [3.367, 3.936, 16.541], [5.617, 0.758, 22.546], [1.733, 0.756, 21.069], [5.478, 6.289, 18.46], [4.224, 5.706, 16.932], [8.095, 9.507, 20.79], [1.735, 7.757, 21.07], [6.56, 2.548, 16.788], [8.426, 7.754, 22.598], [0.367, 7.758, 22.542], [6.982, 4.257, 21.07], [8.191, 1.022, 15.344], [8.088, 1.282, 17.338], [10.408, 4.155, 15.876], [6.255, 2.147, 14.618], [6.115, 5.638, 12.743], [3.846, 7.274, 14.882], [10.354, 0.338, 15.096], [2.605, 7.43, 16.845], [4.147, 2.639, 15.153], [7.844, 0.768, 12.69], [5.175, 0.252, 14.82], [9.915, 7.452, 12.293], [8.635, 2.688, 11.264], [10.039, 4.973, 14.155], [6.731, 9.434, 12.933]]}, "structure_after_r2SCAN": {"cell_angstrom": [10.5, 10.5, 28.0], "elements": "Si O Si O O Si Si O Si O O O O Si O Si O O O O Si O Si O O Si Si Si O O O O Si O O Si O O O Si O O O Si O Si O O O O O O O Si Si O O O O O O O Si Si Si O Si O O Si O O O Hf O O O Hf Hf O Hf O O O O O O O O O O Hf O O O Hf O O O Hf O O O O O Hf O O O Hf O Hf O Hf Hf O Hf O O O O O Hf Hf O Hf Hf O O O Hf O Hf Hf O O Hf O O O Hf O Hf Hf Ce O O Ce Ce O O O O O O Ce", "tags": "000011000110111111111010000111101010110101001101010011001110000000001100122111212212122122211111112122112221221221221211122211112212211221222111111111111111", "positions_angstrom": [[4.75, 7.036, 8.748], [2.42, 5.132, 6.002], [0.911, 1.338, 6.267], [9.968, 1.146, 5.498], [1.81, 0.882, 14.042], [7.391, 5.702, 9.415], [4.015, 5.354, 6.38], [6.361, 6.863, 8.958], [9.177, 10.267, 5.931], [10.174, 8.324, 9.79], [4.136, 0.868, 17.61], [8.077, 5.046, 8.101], [2.15, 3.346, 12.84], [4.271, 0.654, 11.049], [6.548, 4.682, 10.369], [2.423, 7.276, 13.59], [2.562, 4.758, 10.629], [5.539, 0.969, 12.015], [4.467, 1.062, 9.504], [2.198, 8.612, 9.595], [1.419, 4.61, 9.514], [4.184, 5.686, 7.989], [3.227, 8.323, 10.813], [8.884, 2.545, 8.213], [4.571, 6.675, 5.592], [6.017, 2.934, 6.355], [1.333, 4.062, 6.596], [7.336, 1.772, 11.486], [2.79, 5.744, 13.169], [6.704, 3.049, 12.434], [4.246, 9.544, 11.0], [9.097, 10.41, 7.571], [1.847, 1.781, 12.705], [2.568, 8.235, 5.611], [2.869, 1.203, 11.602], [8.727, 3.839, 7.24], [0.306, 1.71, 12.21], [6.982, 1.274, 9.929], [7.56, 3.459, 6.15], [8.915, 7.888, 10.679], [10.188, 4.301, 6.602], [0.346, 3.599, 10.215], [1.618, 2.688, 5.761], [0.97, 7.788, 8.964], [1.018, 6.156, 9.163], [10.087, 2.331, 10.881], [4.386, 8.223, 7.688], [5.231, 8.008, 12.857], [6.209, 0.022, 7.607], [9.957, 0.953, 10.008], [0.701, 8.116, 7.429], [10.209, 9.089, 5.411], [1.022, 7.533, 14.359], [2.998, 4.518, 12.145], [6.171, 10.5, 5.977], [0.667, 1.459, 7.867], [8.568, 6.345, 10.304], [4.549, 4.148, 12.082], [4.125, 7.111, 10.234], [5.818, 1.536, 5.516], [7.659, 10.104, 5.401], [1.819, 3.884, 8.117], [4.148, 8.184, 6.065], [5.887, 1.155, 8.716], [1.2, 8.951, 6.125], [4.926, 4.071, 5.962], [9.696, 1.158, 8.457], [5.078, 9.391, 5.476], [7.59, 8.816, 10.552], [6.127, 4.502, 11.92], [1.77, 10.483, 6.137], [5.759, 2.565, 7.926], [4.137, 8.567, 17.865], [4.005, 2.998, 21.992], [0.005, 10.002, 20.403], [3.76, 4.15, 18.175], [9.639, 0.853, 17.034], [5.546, 10.021, 18.25], [6.671, 8.248, 20.889], [7.348, 7.856, 14.388], [4.008, 6.497, 21.99], [2.862, 1.249, 22.413], [6.915, 10.044, 16.776], [5.304, 8.247, 22.361], [8.675, 3.642, 16.877], [0.007, 6.5, 20.403], [5.256, 10.001, 20.405], [1.434, 5.154, 16.119], [0.052, 4.748, 22.358], [7.781, 2.998, 20.6], [7.784, 6.499, 20.598], [0.301, 10.103, 18.199], [6.556, 8.236, 18.75], [8.775, 6.214, 16.078], [2.412, 8.077, 12.176], [3.23, 2.327, 18.6], [1.64, 10.029, 16.508], [-0.158, 2.649, 14.888], [8.112, 4.749, 22.411], [5.621, 6.777, 14.415], [5.253, 3.0, 20.404], [2.864, 8.25, 22.412], [1.523, 1.202, 18.863], [1.416, 8.38, 18.651], [0.002, 2.998, 20.4], [9.257, 2.998, 21.988], [2.861, 4.749, 22.416], [6.467, 5.137, 18.534], [5.303, 4.748, 22.36], [9.26, 9.998, 21.991], [6.73, 1.158, 18.779], [9.256, 6.498, 21.988], [0.055, 1.25, 22.36], [7.023, 4.84, 16.704], [1.42, 4.749, 20.887], [2.534, 10.0, 20.601], [2.994, 0.974, 15.732], [5.256, 6.498, 20.404], [9.365, 9.07, 15.215], [6.279, 6.923, 16.527], [5.39, 4.869, 15.284], [8.114, 1.251, 22.415], [4.008, 9.999, 21.99], [6.67, 1.249, 20.89], [2.293, 2.584, 16.858], [7.988, 8.33, 16.647], [9.446, 7.239, 14.1], [9.344, 8.754, 17.934], [2.531, 3.0, 20.602], [2.534, 6.498, 20.601], [3.269, 4.367, 16.253], [5.304, 1.25, 22.362], [1.42, 1.248, 20.886], [5.155, 6.779, 18.302], [3.679, 6.276, 17.004], [7.782, 9.999, 20.607], [1.422, 8.249, 20.887], [6.243, 2.904, 16.569], [8.113, 8.246, 22.415], [0.054, 8.25, 22.359], [6.67, 4.749, 20.887], [7.768, 1.41, 15.094], [7.803, 1.665, 17.126], [10.132, 4.488, 15.603], [5.732, 2.251, 14.478], [6.52, 5.671, 12.924], [3.562, 7.596, 14.722], [9.789, 0.722, 14.604], [2.25, 7.848, 16.774], [3.719, 2.803, 14.921], [8.005, 0.63, 12.472], [4.71, 0.449, 14.894], [9.241, 7.973, 12.286], [8.606, 2.795, 11.158], [9.806, 5.318, 13.881], [6.722, 9.257, 12.444]]}, "run_times": ["melt and quench of 2 cells with the learned potential PET-MAD, 64 runs (156 atoms): 2,606 to 5,207 s each on 4 vCPUs (AMD EPYC, Intel Xeon).", "r²SCAN relaxation, 128 runs (156 atoms): 310 to 4,120 s each on 16 vCPUs (AMD EPYC, Intel Xeon).", "HSE06 single point, 4 runs (156 atoms): 414 to 1,351 s each on 16 vCPUs (AMD EPYC)."]}